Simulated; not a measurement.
{"formula": "Eu2SI2", "space_group": "R-3m", "property": "magnetic ground state among collinear orders", "method": {"name": "r²SCAN+rVV10", "program": "dft", "known_error": "On compounds whose moments are Eu's in our tests, it told rightly whether a magnet has a net moment or is an antiferromagnet in 40 of 65, gave a net moment to 25 of the 51 antiferromagnets, and gave moments to all 6 that have no magnetic order. Its competing phases and elements may have used any of our builds. Put on one zero, their energies agreed within 0.13 meV per atom in nine of ten, but about one magnetic run in fifty ended in another state."}, "notes": ["The moments are spins alone, and a site's is that within a sphere whose radius is about 0.4 of its atom's shortest bond.", "The values with spin–orbit coupling rest on a further run, with no atom moved and the spins started along c. All the others leave it out.", "r²SCAN can make the volume of a compound of divalent Eu 5% too small.", "r²SCAN puts europium's filled 4f states too high, so the real gap may be much wider than r²SCAN's."], "caution": "Some of these results are doubtful; see the notes after them.", "structure": {"cell": {"a": 4.344, "c": 31.715}, "sites": [["Eu", "6c", 0, 0, 0.3842], ["S", "3a", 0, 0, 0], ["I", "6c", 0, 0, 0.2203]], "relaxed_in": "r²SCAN+rVV10", "starting_structure": "a calculated one from the Alexandria database"}, "values": {"magnetic_order": "ferromagnetic", "kind_of_order_is_decided_in_this_method": false, "net_moment_μB_per_formula_unit": 14.0, "magnetisation_T": 0.94, "site_moments_μB": {"Eu": 6.84, "S": -0.07, "I": -0.04}, "with_spin_orbit": {"sizes_of_spin_moments_μB": {"Eu": 6.81}, "net_spin_moment_μB_per_formula_unit": 13.96}, "without_it_on_the_same_k_points": {"sizes_of_spin_moments_μB": {"Eu": 6.84}, "net_spin_moment_μB_per_formula_unit": 14.0}, "list_of_orders": [{"order": "parallel spins", "energy_meV_per_magnetic_atom": 0}, {"order": "spins opposed in none of the Eu–Eu pairs at 4.09 Å, none at 5.96 Å and all at 7.35 Å", "energy_meV_per_magnetic_atom": 0.0}, {"order": "spins opposed in 1/6 of the Eu–Eu pairs at 4.09 Å, half at 5.96 Å and half at 7.35 Å", "energy_meV_per_magnetic_atom": 10.2}, {"order": "spins opposed in all of the Eu–Eu pairs at 4.09 Å, all at 5.96 Å and all at 7.35 Å", "energy_meV_per_magnetic_atom": 16.4}]}, "ground_state": {"method": "r²SCAN+rVV10", "program": "dft", "energy_above_hull_meV_per_atom": 44}, "notes_on_the_results": {"notes": ["By their coarse meshes of k-points, the list's energies can be several meV off.", "The magnetic order is undecided, since the lowest states are too close to rank with confidence. One of them has opposed spins and no net moment, and the values are for another. The pairs that S bridges at over 140° are Eu–S–Eu at 5.96 Å (180°).", "This is the lowest state found from nine collinear starts. The list's distances and energies, per Eu, are from rougher runs with fewer k-points, on the structure relaxed from parallel spins. With the full k-points, and relaxed only where that promised a gain, the best other state lies within 0.1 meV per Eu of it. The list leaves out further states, from +16.5 up."]}}